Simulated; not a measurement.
{"formula": "Mg14ZnSn", "space_group": "P-6m2", "property": "optical response and colour of a metal", "method": {"name": "r²SCAN", "program": "dft", "known_error": "In our tests on 21 metals, its reflectance near 633 nm missed the measured one by 4 percentage points in the median, but by 19 to 28 in copper, TiN and AuAl₂, and in an earlier test by 38 in VN."}, "notes": ["The spectrum is that of independent particles, without local fields or spin–orbit coupling. The free electrons' damping isn't calculated, but taken as 0.1 eV. The transitions between bands are smeared by 0.1 eV, and their lifetimes, which would smooth peaks and dips, are left out.", "A reflectance is a flat surface's at normal incidence, and the colour is that of its mirror reflection in daylight. They and ε are means over polarisations. The film is free-standing and has that mean ε, and the sunlight is AM1.5G. The sphere is far smaller than the wavelength, and a value for a range is a mean over photon energy.", "The lowest plasmon is taken as the first energy at which ε₁ rises through zero with an ε₂ under 2, or under 5 if that zero is sharp. The strongest peak of energy loss can lie far higher. Over 8 eV ε₁ often grazes zero, so the plasmon can be many eV wide, and another zero could have counted. Its energy hasn't been tested against measurement."], "caution": "The crystal's structure or ground state is in some doubt; see the notes after the results.", "structure": {"cell": {"a": 6.286, "c": 10.236}, "sites": [["Mg", "2g", 0, 0, 0.2502], ["Mg", "3j", 0.8345, 0.1655, 0], ["Mg", "3k", 0.8334, 0.1666, 0.5], ["Mg", "6n", 0.4989, 0.5011, 0.2439], ["Zn", "1c", "1/3", "2/3", 0], ["Sn", "1d", "1/3", "2/3", 0.5]], "relaxed_in": "r²SCAN", "starting_structure": "a calculated one from the Materials Project"}, "values": {"unscreened_plasma_energy_of_free_electrons_eV": 5.45, "least_unscreened_plasma_energy_over_polarisations_eV": 5.28, "polarisation_of_plasmon_and_onset": "none, as they are those of the mean ε", "lowest_plasmon_eV": 11.38, "interband_onset_eV": null, "reflectance_percent": {"450 nm": 88, "550 nm": 88, "633 nm": 88, "650 nm": 88}, "permittivity_at_633_nm": {"ε1": -33, "ε2": 15}, "interband_ε2": {"0.5 eV": 171, "0.75 eV": 113, "1 eV": 70, "1.25 eV": 52, "1.5 eV": 33, "2 eV": 13, "3 eV": 3.6, "5 eV": 0.7}, "plasmonic_quality_−ε1/ε2_at_633_nm": 2.3, "colour_CIELAB": {"L*": 95, "a*": 0, "b*": 0, "C*": 0}, "sunlight_absorbed_by_an_opaque_piece_percent": 13, "daylight_through_a_10_nm_film_percent": 19, "width_of_hyperbolic_range_eV": 0.0, "absorption_of_a_small_sphere_in_water_um2_per_um3": {"400 to 700 nm": 5.2, "700 to 1350 nm": 1.4}, "mean_interband_ε2_from_800_to_2500_nm": 82}, "ground_state": {"method": "r²SCAN", "program": "dft", "energy_above_hull_meV_per_atom": 47, "magnetic_order": "none"}, "notes_on_the_results": {"notes": ["The free electrons' plasma energy is 5.45 eV (5.3 across c and 5.8 along c). With the transitions between bands, the lowest plasmon lies at 11.38 eV, where the mean ε₁ rises through zero and ε₂, with the free electrons' part, is 0.10.", "The mean ε₂ of the transitions between bands is already over 1 at 0.3 eV, the lowest energy that is looked at, so no onset is given. But it falls under 1 higher up. Counting only energies below 5 eV, it stays there longest from 4.47 eV, and that stretch lasts up to 20 eV, as far as is looked. A clear window, in which it stays under 1 just above the plasmon, is looked for only where the plasmon lies under 5 eV.", "At 633 nm, depending on the polarisation, it reflects 87% across c and 89% along c, a contrast of 3 points by the unrounded values.", "The absorption of a small sphere of it in water has no strong, clear peak between 0.5 and 5 eV, but rises to 253 μm² per μm³ by 5 eV. The sphere's plasmon needs ε₁ near −3.5 and a small ε₂.", "The remaining notes are on the crystal's structure and ground state.", "Learned potentials relaxed some other structures of this formula and put them higher, and DFT didn't calculate them, so one may still be lower."]}, "run_times": {"this_property": ["r²SCAN single point with independent-particle optics (16 atoms, 245 k-points, 188 bands, k·p interpolation between the k-points): 2.5 min on 4 vCPUs (AMD EPYC)."]}}